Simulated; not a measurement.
{"material": "amorphous SiO₂/largely crystalline HfO₂ with an oxide layer of Hg", "family": "dipole layers between amorphous silica and largely crystalline hafnia", "design": {"dopant": "Hg", "codopant": null, "share": 50}, "added_cations_1e14_per_cm2": {"Hg": 7.26}, "method": "Learned potentials made this structure. NEP89 quenched the two films, and PET-MAD relaxed them, and then, with every mass set to 25 u, melted the middle of the stack at 5000 K, held it at 3200 K for 4.5 ps, cooled it to 1400 K in 9 ps and then to 100 K, and relaxed it. r²SCAN at 500 eV (PAW, Γ point, dipole correction) then relaxed it for up to 12 steps, towards 0.12 eV/Å. Atoms tagged 0 stayed where the potentials put them, and those tagged 2 moved as one body. The undoped stacks' and crystalline oxides' values were calculated beforehand in the DFT code, with the same PAW files. A threshold shift is the vacuum step of a blank, which is the same stack with a layer of HfO₂, less this stack's.", "check_against_measurements": "This method missed its check: for six elements, differences between mean shifts were 0.32 V off, where 0.25 was allowed and predicting no change gives 0.44. That supports a large change's direction, and not its size. The other quantities are unchecked. No measured shift was compared for Hg.", "limits": "There is no silicon channel, gate metal or fixed charge, and the layer was put at the interface by hand. The potentials have no explicit long-range electrostatics. PET-MAD's energies favour large dipoles more than r²SCAN's do, so it probably exaggerates differences between layers. The slab's free faces can set its gap. The melt's height is fixed by an assumed volume for each oxide, which the added thickness mostly repeats.", "note": "This is one small glass. Its step scatters from glass to glass by 0.6 to 1.2 V, depending on the layer, so only the mean of many is a prediction. A state's shares are as the DFT code divides it among the atoms, and another division would give other shares.", "zero_of_the_shifts": "The blank only adds HfO₂ to HfO₂, which should shift nothing, yet its vacuum step lies 0.26 ± 0.05 V from that of the stack with no layer, for an unknown cause. So the zero of these shifts is unsure by about that much, and those from the blank were mostly more negative than the measured ones.", "r2SCAN": {"vacuum_step_hafnia_less_silica_eV": -1.563, "slab_gap_eV": 2.082, "highest_filled_state_shares": {"O": 0.53, "Si": 0.02, "Hf": 0.02, "Hg": 0.44}, "lowest_empty_state_shares": {"O": 0.45, "Si": 0.03, "Hf": 0.04, "Hg": 0.48}, "threshold_shift_V": -0.333, "largest_force_left_eV_per_angstrom": 1.571, "dopants": {"Hg": {"effective_coordination_number": 2.66, "oxygen_bond_angstrom": 2.17, "share_of_its_oxygens_on_Si": 0.69, "share_of_its_oxygens_on_Hf": 0.44}}, "Si_O_Si_bridges": 42, "oxygens_on_one_Si": 12, "O_O_bonds": 1}, "structure_from_the_learned_potentials": {"cell_angstrom": [10.5, 10.5, 29.0], "elements": "O O O O Si Si O Si Si Si Si O O Si O O O O Si O O O Si O O O Si Si O Si Si Si Si O O O O Si O O O Si O Si O O O O Si O O O O O O Si Si O Si O O O O O Si O O O O Si O O Hf O O O O O O O O O O O O O O Hf O Hf O Hf O O Hf O O O O O Hf Hf O Hf O O O O O Hf O Hf Hf Hf O Hf O Hf O Hf O O O O O O Hf Hf Hf O Hf O O O Hf Hf Hf O O O O Hf Hf O Hg O O Hg O Hg O Hg O Hg O Hg Hg Hg O O", "tags": "1110011010111111010010010010010001010111011110111000001101001110101001011121111211222112221122121211212122222221122212121212111222121121211211121111111111111111", "positions_angstrom": [[1.338, 4.563, 11.209], [8.802, 5.534, 14.788], [0.52, 9.376, 19.845], [1.158, 9.436, 7.328], [10.282, 9.322, 8.134], [7.758, 7.108, 11.579], [5.647, 2.489, 11.179], [3.871, 9.848, 6.642], [0.973, 3.134, 11.861], [7.702, 5.45, 6.593], [5.056, 1.174, 10.457], [4.612, 6.822, 11.068], [1.166, 6.974, 9.997], [8.085, 9.58, 14.486], [0.513, 6.753, 14.035], [7.548, 3.419, 12.974], [6.388, 6.367, 6.394], [1.236, 0.005, 11.743], [8.786, 3.986, 8.987], [4.925, 8.612, 6.472], [10.196, 4.702, 9.283], [4.45, 1.598, 8.964], [5.206, 7.167, 7.155], [0.19, 2.12, 10.782], [5.641, 7.363, 8.72], [8.546, 9.056, 5.554], [5.224, 6.334, 12.52], [4.771, 2.083, 7.45], [7.656, 3.997, 5.859], [1.089, 5.372, 9.82], [1.164, 9.407, 5.716], [3.706, 4.853, 8.05], [9.131, 0.048, 5.957], [4.904, 4.926, 9.192], [3.899, 6.18, 7.115], [7.853, 3.638, 10.323], [9.299, 10.493, 7.587], [6.752, 3.605, 11.598], [7.944, 8.586, 10.971], [6.622, 7.166, 12.758], [9.624, 7.906, 7.674], [10.462, 0.478, 10.849], [0.202, 3.325, 13.28], [2.878, 0.422, 15.454], [6.332, 0.123, 10.572], [0.422, 7.996, 5.308], [3.874, 0.472, 11.366], [7.102, 6.186, 10.422], [5.572, 6.254, 9.865], [3.931, 3.467, 7.218], [6.352, 2.299, 7.318], [4.395, 0.877, 6.407], [0.125, 0.099, 5.25], [2.744, 9.601, 5.457], [4.414, 10.352, 15.513], [2.566, 0.786, 12.296], [9.46, 7.758, 6.038], [9.167, 0.235, 14.754], [7.792, 2.586, 6.664], [8.871, 6.288, 5.818], [5.682, 4.804, 12.127], [8.933, 0.414, 11.404], [9.078, 6.482, 12.241], [8.246, 1.367, 5.675], [7.543, 10.058, 11.51], [8.867, 2.793, 7.876], [2.387, 2.389, 12.174], [2.251, 5.004, 8.749], [7.91, 5.144, 8.199], [9.389, 6.692, 13.858], [3.472, 9.816, 8.23], [0.051, 9.866, 9.639], [2.437, 2.354, 18.126], [2.117, 5.517, 16.202], [1.58, 9.43, 23.747], [7.019, 9.32, 15.724], [1.158, 0.904, 18.657], [9.457, 2.257, 18.12], [5.772, 5.996, 19.988], [6.823, 5.931, 23.749], [3.27, 9.357, 20.106], [5.817, 9.375, 19.729], [1.895, 7.679, 21.93], [9.638, 9.434, 23.697], [9.634, 5.939, 23.704], [6.156, 4.34, 18.092], [2.616, 1.891, 16.078], [5.675, 0.682, 23.318], [4.425, 4.189, 21.737], [8.267, 5.935, 22.228], [6.034, 7.594, 17.929], [4.647, 7.694, 19.568], [4.425, 0.682, 21.732], [7.151, 4.184, 21.934], [7.245, 6.017, 18.565], [7.15, 0.683, 21.933], [3.22, 5.895, 20.038], [4.381, 5.942, 23.695], [8.494, 5.93, 20.159], [6.591, 0.732, 18.187], [5.679, 4.183, 23.321], [4.943, 0.708, 19.641], [7.149, 7.684, 21.936], [4.742, 4.204, 19.631], [1.898, 0.682, 21.93], [9.677, 0.683, 21.743], [9.637, 2.433, 23.698], [6.824, 9.434, 23.75], [1.896, 4.186, 21.924], [3.013, 9.431, 22.214], [4.382, 9.434, 23.687], [9.756, 0.597, 19.357], [2.039, 9.433, 18.491], [0.432, 0.681, 23.325], [9.676, 4.186, 21.745], [5.675, 7.683, 23.322], [9.094, 10.158, 17.79], [0.433, 4.182, 23.325], [0.872, 7.699, 17.996], [0.43, 7.68, 23.328], [1.075, 3.854, 18.484], [1.579, 5.928, 23.748], [8.429, 9.402, 20.082], [1.58, 2.435, 23.741], [8.559, 7.546, 18.094], [3.322, 2.468, 20.029], [7.449, 2.665, 18.168], [3.016, 5.933, 22.216], [8.265, 9.433, 22.226], [4.382, 2.434, 23.686], [9.828, 4.114, 19.476], [6.824, 2.433, 23.745], [2.598, 0.348, 13.84], [3.654, 0.576, 18.155], [8.267, 2.433, 22.224], [9.932, 7.684, 19.552], [3.014, 2.435, 22.212], [5.888, 2.513, 19.751], [8.557, 2.482, 20.181], [9.678, 7.68, 21.744], [8.602, 4.572, 18.001], [2.003, 5.894, 18.344], [7.36, 9.285, 18.226], [4.424, 7.682, 21.734], [8.622, 1.993, 13.92], [3.521, 4.199, 18.012], [0.459, 5.91, 19.696], [1.084, 4.42, 14.814], [8.855, 8.194, 14.203], [6.826, 4.879, 15.136], [7.189, 9.994, 13.11], [4.311, 4.986, 15.865], [3.301, 7.65, 18.089], [1.205, 8.159, 15.285], [1.971, 9.78, 16.255], [5.375, 8.142, 15.014], [5.797, 1.275, 15.767], [2.549, 8.272, 9.215], [4.313, 6.77, 13.78], [7.207, 2.637, 16.106]]}, "structure_after_r2SCAN": {"cell_angstrom": [10.5, 10.5, 29.0], "elements": "O O O O Si Si O Si Si Si Si O O Si O O O O Si O O O Si O O O Si Si O Si Si Si Si O O O O Si O O O Si O Si O O O O Si O O O O O O Si Si O Si O O O O O Si O O O O Si O O Hf O O O O O O O O O O O O O O Hf O Hf O Hf O O Hf O O O O O Hf Hf O Hf O O O O O Hf O Hf Hf Hf O Hf O Hf O Hf O O O O O O Hf Hf Hf O Hf O O O Hf Hf Hf O O O O Hf Hf O Hg O O Hg O Hg O Hg O Hg O Hg Hg Hg O O", "tags": "1110011010111111010010010010010001010111011110111000001101001110101001011121111211222112221122121211212122222221122212121212111222121121211211121111111111111111", "positions_angstrom": [[1.44, 4.511, 11.16], [9.201, 5.379, 14.753], [1.295, 9.054, 19.498], [1.158, 9.436, 7.328], [10.282, 9.322, 8.134], [7.894, 6.963, 11.514], [5.734, 2.325, 11.171], [3.871, 9.848, 6.642], [1.085, 3.055, 11.735], [7.702, 5.45, 6.593], [5.126, 1.052, 10.391], [4.71, 6.704, 11.14], [1.203, 6.969, 10.019], [8.425, 9.355, 14.291], [0.818, 6.573, 13.732], [7.705, 3.141, 12.899], [6.388, 6.367, 6.394], [1.24, -0.056, 11.65], [8.786, 3.986, 8.987], [4.925, 8.612, 6.472], [10.19, 4.71, 9.312], [4.45, 1.598, 8.964], [5.206, 7.167, 7.155], [0.263, 2.078, 10.668], [5.641, 7.363, 8.72], [8.546, 9.056, 5.554], [5.399, 6.172, 12.538], [4.771, 2.083, 7.45], [7.656, 3.997, 5.859], [1.099, 5.372, 9.817], [1.164, 9.407, 5.716], [3.706, 4.853, 8.05], [9.131, 0.048, 5.957], [4.915, 4.916, 9.174], [3.899, 6.18, 7.115], [7.892, 3.566, 10.294], [9.299, 10.493, 7.587], [6.847, 3.432, 11.574], [8.149, 8.465, 10.976], [6.796, 7.01, 12.731], [9.624, 7.906, 7.674], [10.479, 0.456, 10.77], [0.298, 3.231, 13.148], [3.327, 0.177, 15.128], [6.377, -0.047, 10.514], [0.422, 7.996, 5.308], [3.915, 0.319, 11.216], [7.146, 6.137, 10.347], [5.61, 6.226, 9.85], [3.931, 3.467, 7.218], [6.352, 2.299, 7.318], [4.395, 0.877, 6.407], [0.125, 0.099, 5.25], [2.744, 9.601, 5.457], [4.871, 10.131, 14.888], [2.626, 0.67, 12.124], [9.46, 7.758, 6.038], [9.627, -0.084, 14.376], [7.792, 2.586, 6.664], [8.871, 6.288, 5.818], [5.849, 4.645, 12.121], [8.935, 0.413, 11.271], [9.199, 6.176, 12.08], [8.246, 1.367, 5.675], [7.622, 9.93, 11.433], [8.867, 2.793, 7.876], [2.48, 2.28, 12.061], [2.251, 5.004, 8.749], [7.91, 5.144, 8.199], [9.681, 6.467, 13.652], [3.472, 9.816, 8.23], [0.074, 9.808, 9.622], [3.122, 2.044, 17.82], [2.567, 5.134, 15.947], [2.401, 9.101, 23.344], [7.528, 9.134, 15.656], [1.86, 0.587, 18.335], [9.869, 1.074, 17.328], [6.641, 5.686, 19.525], [7.643, 5.602, 23.347], [4.073, 9.012, 19.69], [6.591, 8.994, 19.277], [2.715, 7.35, 21.528], [10.458, 9.106, 23.295], [10.455, 5.61, 23.302], [6.866, 4.039, 17.644], [3.186, 1.634, 15.81], [6.496, 0.353, 22.916], [5.246, 3.86, 21.334], [9.088, 5.606, 21.825], [6.759, 7.205, 17.433], [5.416, 7.333, 19.171], [5.245, 0.353, 21.329], [7.971, 3.855, 21.531], [8.052, 5.654, 18.067], [7.97, 0.354, 21.531], [4.059, 5.606, 19.616], [5.201, 5.613, 23.292], [9.305, 5.625, 19.687], [7.269, 0.4, 17.86], [6.499, 3.854, 22.919], [5.678, 0.367, 19.246], [7.969, 7.354, 21.534], [5.507, 3.915, 19.232], [2.718, 0.353, 21.527], [10.498, 0.354, 21.341], [10.457, 2.104, 23.296], [7.644, 9.104, 23.347], [2.716, 3.857, 21.522], [3.833, 9.102, 21.811], [5.202, 9.105, 23.284], [10.542, 0.219, 19.145], [2.787, 9.145, 18.116], [1.253, 0.352, 22.922], [10.497, 3.857, 21.342], [6.495, 7.354, 22.92], [9.756, 10.107, 17.256], [1.254, 3.853, 22.923], [1.616, 7.419, 17.645], [1.251, 7.351, 22.926], [1.704, 3.426, 18.19], [2.4, 5.599, 23.345], [9.262, 9.098, 19.618], [2.4, 2.106, 23.338], [9.317, 7.326, 17.684], [4.148, 2.12, 19.634], [8.09, 2.302, 17.804], [3.836, 5.604, 21.814], [9.086, 9.104, 21.823], [5.203, 2.105, 23.283], [10.621, 3.942, 19.218], [7.644, 2.104, 23.343], [2.665, 0.123, 13.62], [4.37, 0.235, 17.76], [9.088, 2.104, 21.822], [10.691, 7.38, 19.181], [3.835, 2.106, 21.809], [6.681, 2.22, 19.38], [9.53, 2.127, 19.648], [10.498, 7.351, 21.341], [9.386, 4.008, 17.67], [2.754, 5.622, 17.924], [8.009, 8.967, 17.741], [5.245, 7.353, 21.331], [8.992, 1.728, 13.683], [4.201, 3.89, 17.68], [1.296, 5.633, 19.346], [1.28, 4.211, 14.664], [9.115, 7.952, 13.948], [7.237, 4.431, 14.791], [7.363, 9.828, 13.059], [4.661, 4.418, 15.286], [4.094, 7.323, 17.603], [1.584, 7.999, 14.907], [2.549, 9.474, 15.98], [5.668, 7.605, 15.474], [6.242, 1.001, 15.411], [2.539, 8.282, 9.205], [4.546, 6.477, 13.875], [7.705, 2.287, 15.792]]}, "run_times": ["melt and quench of 2 cells with the learned potential PET-MAD, 64 runs (160 atoms): 2,447 to 7,797 s each on 4 vCPUs (AMD EPYC, Intel Xeon).", "r²SCAN relaxation, 121 runs (160 atoms): 114 to 1,939 s each on 16 vCPUs (AMD EPYC, Intel Xeon).", "HSE06 single point, 3 runs (160 atoms): 553 to 1,151 s each on 16 vCPUs (AMD EPYC, Intel Xeon)."]}